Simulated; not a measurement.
{"series": "The ions of MoOₙCl, in the gas", "what_changes": "the number of O ligands, n", "about": "These values are gathered from the members' own records, and the series may have further members that aren't given here. A pair of members is compared in the methods that have both. The methods disagree on it if two put it in opposite orders, each by more than any stated margin, and it's otherwise too close to tell if one is within that margin. Signs are counted likewise. A percentage is null where the mean size is within the margin. Agreement between methods doesn't show that they're right.", "quantities": [{"quantity": "the vertical ionisation energy, in eV", "methods_and_checks": ["Single points in PySCF, in a triple-zeta basis with diffuse functions (quadruple zeta for CCSD(T)), on ωB97X-D3(BJ) structures, with a shared spin–orbit shift and, unless the value is vertical, zero-point energy. A member may never have been made. The check that follows covers only the members that are marked as within it. On 24 measured vertical ionisation energies of transition metals' compounds (d⁰ and d¹⁰ halides and oxides, metallocenes and two carbonyls), ωB97M-V is off by a mean of 0.22 eV (2.3%), which passes the limit of 5% that was set beforehand, as do its trends."], "members": [{"member": "MoCl", "ωB97M-V": 8.03, "PBE0-D3(BJ)": 8.19, "r²SCAN-D4": 8.35, "B2GP-PLYP-D3(BJ)": 8.07, "CCSD(T)": 8.17}, {"member": "MoOCl", "ωB97M-V": 8.44, "PBE0-D3(BJ)": 8.52, "r²SCAN-D4": 8.55, "B2GP-PLYP-D3(BJ)": 8.36, "CCSD(T)": 8.47}, {"member": "MoO2Cl", "ωB97M-V": 9.73, "PBE0-D3(BJ)": 9.68, "r²SCAN-D4": 9.51, "B2GP-PLYP-D3(BJ)": 9.26, "CCSD(T)": 9.5}], "agreement": {"margin": 0.05, "all methods": {"on_each_member's_sign": {"agree": 3, "disagree": 0}, "on_each_pair's_order": {"agree": 3, "disagree": 0}}, "PBE0-D3(BJ) against ωB97M-V": {"on_each_member's_sign": {"agree": 3, "disagree": 0}, "on_each_pair's_order": {"agree": 3, "disagree": 0}, "mean_difference": 0.0633, "mean_absolute_difference_as_percent_of_the_mean_size": 1.1, "mean_absolute_difference_in_changes_between_members_as_percent_of_their_mean_size": 12.4}, "r²SCAN-D4 against ωB97M-V": {"on_each_member's_sign": {"agree": 3, "disagree": 0}, "on_each_pair's_order": {"agree": 3, "disagree": 0}, "mean_difference": 0.07, "mean_absolute_difference_as_percent_of_the_mean_size": 2.5, "mean_absolute_difference_in_changes_between_members_as_percent_of_their_mean_size": 31.8}, "B2GP-PLYP-D3(BJ) against ωB97M-V": {"on_each_member's_sign": {"agree": 3, "disagree": 0}, "on_each_pair's_order": {"agree": 3, "disagree": 0}, "mean_difference": -0.17, "mean_absolute_difference_as_percent_of_the_mean_size": 2.3, "mean_absolute_difference_in_changes_between_members_as_percent_of_their_mean_size": 30.0}, "CCSD(T) against ωB97M-V": {"on_each_member's_sign": {"agree": 3, "disagree": 0}, "on_each_pair's_order": {"agree": 3, "disagree": 0}, "mean_difference": -0.02, "mean_absolute_difference_as_percent_of_the_mean_size": 1.5, "mean_absolute_difference_in_changes_between_members_as_percent_of_their_mean_size": 21.8}}}, {"quantity": "the adiabatic ionisation energy, in eV", "methods_and_checks": ["Single points in PySCF, in a triple-zeta basis with diffuse functions (quadruple zeta for CCSD(T)), on ωB97X-D3(BJ) structures, with a shared spin–orbit shift and, unless the value is vertical, zero-point energy. A member may never have been made. Each ion has the lowest form that any start reached. Other isomers weren't searched for, and may lie lower. The check that follows covers only the members that are marked as within it. On 23 measured adiabatic ionisation energies of transition metals' compounds (small oxides, carbonyls, Cp compounds and three monofluorides), ωB97M-V is off by a mean of 0.22 eV (2.9%), which passes the limit of 5% that was set beforehand, as do its trends."], "members": [{"member": "MoCl", "ωB97M-V": 7.99, "PBE0-D3(BJ)": 8.14, "r²SCAN-D4": 8.31, "B2GP-PLYP-D3(BJ)": 8.03, "CCSD(T)": 8.14}, {"member": "MoOCl", "ωB97M-V": 8.26, "PBE0-D3(BJ)": 8.33, "r²SCAN-D4": 8.37, "B2GP-PLYP-D3(BJ)": 8.21, "CCSD(T)": 8.35}, {"member": "MoO2Cl", "ωB97M-V": 9.43, "PBE0-D3(BJ)": 9.35, "r²SCAN-D4": 9.22, "B2GP-PLYP-D3(BJ)": 9.06, "CCSD(T)": 9.29}], "agreement": {"margin": 0.05, "all methods": {"on_each_member's_sign": {"agree": 3, "disagree": 0}, "on_each_pair's_order": {"agree": 3, "disagree": 0}}, "PBE0-D3(BJ) against ωB97M-V": {"on_each_member's_sign": {"agree": 3, "disagree": 0}, "on_each_pair's_order": {"agree": 3, "disagree": 0}, "mean_difference": 0.0467, "mean_absolute_difference_as_percent_of_the_mean_size": 1.2, "mean_absolute_difference_in_changes_between_members_as_percent_of_their_mean_size": 16.0}, "r²SCAN-D4 against ωB97M-V": {"on_each_member's_sign": {"agree": 3, "disagree": 0}, "on_each_pair's_order": {"agree": 3, "disagree": 0}, "mean_difference": 0.0733, "mean_absolute_difference_as_percent_of_the_mean_size": 2.5, "mean_absolute_difference_in_changes_between_members_as_percent_of_their_mean_size": 36.8}, "B2GP-PLYP-D3(BJ) against ωB97M-V": {"on_each_member's_sign": {"agree": 3, "disagree": 0}, "on_each_pair's_order": {"agree": 3, "disagree": 0}, "mean_difference": -0.127, "mean_absolute_difference_as_percent_of_the_mean_size": 1.8, "mean_absolute_difference_in_changes_between_members_as_percent_of_their_mean_size": 28.5}, "CCSD(T) against ωB97M-V": {"on_each_member's_sign": {"agree": 3, "disagree": 0}, "on_each_pair's_order": {"agree": 3, "disagree": 0}, "mean_difference": 0.0333, "mean_absolute_difference_as_percent_of_the_mean_size": 1.5, "mean_absolute_difference_in_changes_between_members_as_percent_of_their_mean_size": 20.1}}}, {"quantity": "the adiabatic electron affinity, in eV", "methods_and_checks": ["Single points in PySCF, in a triple-zeta basis with diffuse functions (quadruple zeta for CCSD(T)), on ωB97X-D3(BJ) structures, with a shared spin–orbit shift and, unless the value is vertical, zero-point energy. A member may never have been made. Each ion has the lowest form that any start reached. Other isomers weren't searched for, and may lie lower. The check that follows covers only the members that are marked as within it. On 36 measured adiabatic electron affinities of transition metals' compounds (mostly oxides and carbonyls, with only two halides), ωB97M-V is off by a mean of 0.20 eV (9.8%), which passes the limit of 12% that was set beforehand, as do its trends."], "members": [{"member": "MoCl", "note": "The quintet of MoCl⁻ lies too close to its septet to be sure of its spin.", "ωB97M-V": 1.12, "PBE0-D3(BJ)": 1.14, "r²SCAN-D4": 1.17, "B2GP-PLYP-D3(BJ)": 1.08, "CCSD(T)": 1.23}, {"member": "MoOCl", "note": "The methods disagree on the spin of MoOCl⁻: the quintet is lower in PBE0-D3(BJ) and r²SCAN-D4, by up to 0.12 eV. The relaxed MoOCl⁻ is taken as the triplet in every method.", "ωB97M-V": 1.53, "PBE0-D3(BJ)": 1.29, "r²SCAN-D4": 1.26, "B2GP-PLYP-D3(BJ)": 1.45, "CCSD(T)": 1.51}, {"member": "MoO2Cl", "note": "The singlet of MoO2Cl⁻ lies too close to its triplet to be sure of its spin.", "ωB97M-V": 2.57, "PBE0-D3(BJ)": 2.48, "r²SCAN-D4": 2.33, "B2GP-PLYP-D3(BJ)": 2.28, "CCSD(T)": 2.4}], "agreement": {"margin": 0.05, "all methods": {"on_each_member's_sign": {"agree": 3, "disagree": 0}, "on_each_pair's_order": {"agree": 3, "disagree": 0}}, "PBE0-D3(BJ) against ωB97M-V": {"on_each_member's_sign": {"agree": 3, "disagree": 0}, "on_each_pair's_order": {"agree": 3, "disagree": 0}, "mean_difference": -0.103, "mean_absolute_difference_as_percent_of_the_mean_size": 6.7, "mean_absolute_difference_in_changes_between_members_as_percent_of_their_mean_size": 17.9}, "r²SCAN-D4 against ωB97M-V": {"on_each_member's_sign": {"agree": 3, "disagree": 0}, "on_each_pair's_order": {"agree": 3, "disagree": 0}, "mean_difference": -0.153, "mean_absolute_difference_as_percent_of_the_mean_size": 10.7, "mean_absolute_difference_in_changes_between_members_as_percent_of_their_mean_size": 22.1}, "B2GP-PLYP-D3(BJ) against ωB97M-V": {"on_each_member's_sign": {"agree": 3, "disagree": 0}, "on_each_pair's_order": {"agree": 3, "disagree": 0}, "mean_difference": -0.137, "mean_absolute_difference_as_percent_of_the_mean_size": 7.9, "mean_absolute_difference_in_changes_between_members_as_percent_of_their_mean_size": 17.2}, "CCSD(T) against ωB97M-V": {"on_each_member's_sign": {"agree": 3, "disagree": 0}, "on_each_pair's_order": {"agree": 3, "disagree": 0}, "mean_difference": -0.0267, "mean_absolute_difference_as_percent_of_the_mean_size": 5.7, "mean_absolute_difference_in_changes_between_members_as_percent_of_their_mean_size": 19.3}}}, {"quantity": "the peak of the total cross section for ionisation by electrons, in Å²", "methods_and_checks": ["The binary-encounter-Bethe (BEB) model, on PySCF's Hartree–Fock orbitals with its threshold moved to DFT's ionisation energy, or on G₀W₀'s levels from ωB97X-D3(BJ). Both have core potentials beyond Ne. On 1 measured peak cross section of a transition metal's compound, BEB on Hartree–Fock's levels is off by 0.30 Å² (2.0%), but that is too few to judge."], "members": [{"member": "MoCl", "BEB on Hartree–Fock's levels": 9.2, "BEB on G₀W₀'s levels": 10.6}, {"member": "MoOCl", "BEB on Hartree–Fock's levels": 8.7, "BEB on G₀W₀'s levels": 10.0}, {"member": "MoO2Cl", "BEB on Hartree–Fock's levels": 9.11, "BEB on G₀W₀'s levels": 10.6}], "agreement": {"BEB on G₀W₀'s levels against BEB on Hartree–Fock's levels": {"on_each_member's_sign": {"agree": 3, "disagree": 0}, "on_each_pair's_order": {"agree": 2, "disagree": 0, "too_close_to_tell": 1}, "mean_difference": 1.4, "mean_absolute_difference_as_percent_of_the_mean_size": 15.5, "mean_absolute_difference_in_changes_between_members_as_percent_of_their_mean_size": 38.0}}}, {"quantity": "the mean static electronic polarisability, in Å³", "methods_and_checks": ["ωB97M-V without its VV10 term, in PySCF, with all electrons in x2c-TZVPPall and diffuse functions. The polarisability is the electronic part alone, from the dipole in small static fields. The check that follows covers only the members that are marked as within it. On 16 measured polarisabilities (of hydrides, halides, three metallocenes and OsO4), ωB97M-V is off by a mean of 0.31 Å³ (3.6%), which passes the limit of 6% that was set beforehand, as do its trends."], "members": [{"member": "MoCl", "ωB97M-V": 10.2}, {"member": "MoOCl", "ωB97M-V": 9.24}, {"member": "MoO2Cl", "ωB97M-V": 8.57}]}]}